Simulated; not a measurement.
{"material": "amorphous Al₀.₉Sr₀.₁O₁.₄₅ on 4H-SiC", "family": "amorphous insulators on GaN and silicon carbide", "design": {"channel": "4H-SiC", "host": "Al", "guest": "Sr", "share": 0.1, "nitrogen": 0}, "what": "one periodic stack of amorphous Al₀.₉Sr₀.₁O₁.₄₅ and 4H-SiC(0001), with two interfaces", "formula": "Al42Sr5C120H24O80Si120", "method": "Quenched from the melt with the learned potential PET-MAD, and partly relaxed in r²SCAN with the channel's inner planes held. The barriers use this stack's line-up, HSE06 edges for the channel, and dielectric-dependent PBE0 edges for the vibrating glass. The channel is two mirrored halves, whose backs are capped with hydrogen and face each other across a gap.", "check_against_measurements": {"summary": "Barriers for holes were compared with 18 photoemission values from three groups, mostly of simple oxides on GaN. A change of insulator within one group's values was 0.63 eV off, against 1.03 eV for predicting no change, but among the metal oxides alone it was hardly better than predicting no change. Barriers for electrons failed the same check (1.6 eV off, no better than no change), and oxynitrides, the interface's own dipole and the other properties are unchecked.", "properties": {"barrier for holes": {"bar": "missed, with an error in a change of 0.63 eV, where 0.5 was allowed and predicting no change gives 1.03", "least_change_taken_as_resolved": "0.65 eV"}}, "failed": {"barrier for electrons": "an error in a change of 1.63 eV, against a bar of 0.50 and 1.60 for predicting no change"}}, "known_limit": "Against 12 measured cases on GaN and SiC, ten of this method's conduction edges were within about 0.8 eV, as often high as low. MgO's was about 3 eV too low, and that of an oxide of Al and Ti 1.5 eV too high. So a change in the barrier for electrons between insulators was no better than predicting none.", "caveats": ["By our own rule, a cell is partly crystallised if its cations' strongest Bragg peak is over half a perfect crystal's. Glassy ones have 0.15 to 0.4 of it, and some lie between.", "The hybrid's gaps of these glasses can miss those of real films by about 2 eV either way. Silica's is 9.9 eV against a measured 8.9 (Afanas'ev and Stesmans, 2000), and MgO's barriers on GaN are 2.3 eV for holes and 0.1 for electrons, against a measured 1.2 and 2.8 (Supardan and colleagues, 2019)."], "against_photoemission": "This very pair wasn't compared. In the check's Al₂O₃ on 4H-SiC, the insulator's conduction edge over the channel's valence edge is 0.82 eV below one group's measured value, and the barrier for holes is 0.71 eV above one group's measured value. This design may miss by another amount.", "quench_ps": 13.8, "partly_crystallised": false, "strongest_bragg_peak_of_the_cations": 0.201, "barriers_ev": {"electrons": 0.191, "holes": 3.83}, "r2scan_gap_at_one_k_point_ev": 2.275, "largest_force_left_ev_angstrom": 0.044, "structure_from_learned_potential": {"lattice_angstrom": [[9.228, 5.328, 0.0], [-9.228, 5.328, 0.0], [0.0, 0.0, 46.672]], "sites_fractional": [["Si", 0.998, 0.5044, 0.5866], ["Si", 0.1664, 0.8387, 0.5871], ["Si", 0.0019, 0.005, 0.588], ["Si", 0.1683, 0.3427, 0.5874], ["Si", 0.3291, 0.6747, 0.5897], ["Si", 0.3346, 0.1797, 0.5884], ["Si", 0.5032, 0.5087, 0.5873], ["Si", 0.6669, 0.8389, 0.5906], ["Si", 0.5056, 0.0117, 0.5891], ["Si", 0.671, 0.342, 0.5853], ["Si", 0.8385, 0.6786, 0.5875], ["Si", 0.8337, 0.1696, 0.5851], ["C", 0.1659, 0.6726, 0.5734], ["C", 0.3353, 0.0087, 0.576], ["C", 0.1672, 0.1738, 0.5742], ["C", 0.3355, 0.5094, 0.5745], ["C", 0.5003, 0.8402, 0.5762], ["C", 0.5015, 0.3403, 0.5736], ["C", 0.669, 0.6744, 0.5748], ["C", 0.8334, 0.0018, 0.5743], ["C", 0.6683, 0.1724, 0.5727], ["C", 0.835, 0.5094, 0.5731], ["C", 0.0035, 0.8409, 0.5732], ["C", 0.0007, 0.338, 0.5736], ["Si", 0.1667, 0.6678, 0.5333], ["Si", 0.3337, 0.0016, 0.5341], ["Si", 0.1667, 0.1677, 0.5336], ["Si", 0.3338, 0.5021, 0.5338], ["Si", 0.5001, 0.8344, 0.5346], ["Si", 0.4998, 0.3343, 0.5332], ["Si", 0.6669, 0.6682, 0.5339], ["Si", 0.8329, 0.9994, 0.5337], ["Si", 0.6664, 0.1669, 0.5328], ["Si", 0.8338, 0.5021, 0.533], ["Si", 0.0006, 0.8343, 0.5331], ["Si", 0.0004, 0.3341, 0.5331], ["C", 0.1667, 0.5, 0.5198], ["C", 0.3333, 0.8333, 0.5198], ["C", 0.1667, 1.0, 0.5198], ["C", 0.3333, 0.3333, 0.5198], ["C", 0.5, 0.6667, 0.5198], ["C", 0.5, 0.1667, 0.5198], ["C", 0.6667, 0.5, 0.5198], ["C", 0.8333, 0.8333, 0.5198], ["C", 0.6667, 1.0, 0.5198], ["C", 0.8333, 0.3333, 0.5198], ["C", 0.0, 0.6667, 0.5198], ["C", 0.0, 0.1667, 0.5198], ["Si", 0.1667, 0.5, 0.4793], ["Si", 0.3333, 0.8333, 0.4793], ["Si", 0.1667, 1.0, 0.4793], ["Si", 0.3333, 0.3333, 0.4793], ["Si", 0.5, 0.6667, 0.4793], ["Si", 0.5, 0.1667, 0.4793], ["Si", 0.6667, 0.5, 0.4793], ["Si", 0.8333, 0.8333, 0.4793], ["Si", 0.6667, 1.0, 0.4793], ["Si", 0.8333, 0.3333, 0.4793], ["Si", 0.0, 0.6667, 0.4793], ["Si", 0.0, 0.1667, 0.4793], ["C", 0.1667, 0.6667, 0.4658], ["C", 0.3333, 0.0, 0.4658], ["C", 0.1667, 0.1667, 0.4658], ["C", 0.3333, 0.5, 0.4658], ["C", 0.5, 0.8333, 0.4658], ["C", 0.5, 0.3333, 0.4658], ["C", 0.6667, 0.6667, 0.4658], ["C", 0.8333, 0.0, 0.4658], ["C", 0.6667, 0.1667, 0.4658], ["C", 0.8333, 0.5, 0.4658], ["C", 0.0, 0.8333, 0.4658], ["C", 0.0, 0.3333, 0.4658], ["Si", 0.1667, 0.6667, 0.4253], ["Si", 0.3333, 0.0, 0.4253], ["Si", 0.1667, 0.1667, 0.4253], ["Si", 0.3333, 0.5, 0.4253], ["Si", 0.5, 0.8333, 0.4253], ["Si", 0.5, 0.3333, 0.4253], ["Si", 0.6667, 0.6667, 0.4253], ["Si", 0.8333, 0.0, 0.4253], ["Si", 0.6667, 0.1667, 0.4253], ["Si", 0.8333, 0.5, 0.4253], ["Si", 0.0, 0.8333, 0.4253], ["Si", 0.0, 0.3333, 0.4253], ["C", 1.0, 0.5, 0.412], ["C", 0.1667, 0.8333, 0.412], ["C", 0.0, 0.0, 0.412], ["C", 0.1667, 0.3333, 0.412], ["C", 0.3333, 0.6667, 0.412], ["C", 0.3333, 0.1667, 0.412], ["C", 0.5, 0.5, 0.412], ["C", 0.6667, 0.8333, 0.412], ["C", 0.5, 1.0, 0.412], ["C", 0.6667, 0.3333, 0.412], ["C", 0.8333, 0.6667, 0.412], ["C", 0.8333, 0.1667, 0.412], ["Si", 1.0, 0.5, 0.3714], ["Si", 0.1667, 0.8333, 0.3714], ["Si", 0.0, 0.0, 0.3714], ["Si", 0.1667, 0.3333, 0.3714], ["Si", 0.3333, 0.6667, 0.3714], ["Si", 0.3333, 0.1667, 0.3714], ["Si", 0.5, 0.5, 0.3714], ["Si", 0.6667, 0.8333, 0.3714], ["Si", 0.5, 1.0, 0.3714], ["Si", 0.6667, 0.3333, 0.3714], ["Si", 0.8333, 0.6667, 0.3714], ["Si", 0.8333, 0.1667, 0.3714], ["C", 0.1667, 0.6667, 0.3579], ["C", 0.3333, 0.0, 0.3579], ["C", 0.1667, 0.1667, 0.3579], ["C", 0.3333, 0.5, 0.3579], ["C", 0.5, 0.8333, 0.3579], ["C", 0.5, 0.3333, 0.3579], ["C", 0.6667, 0.6667, 0.3579], ["C", 0.8333, 0.0, 0.3579], ["C", 0.6667, 0.1667, 0.3579], ["C", 0.8333, 0.5, 0.3579], ["C", 0.0, 0.8333, 0.3579], ["C", 0.0, 0.3333, 0.3579], ["H", 0.1667, 0.6667, 0.3349], ["H", 0.3333, 0.0, 0.3349], ["H", 0.1667, 0.1667, 0.3349], ["H", 0.3333, 0.5, 0.3349], ["H", 0.5, 0.8333, 0.3349], ["H", 0.5, 0.3333, 0.3349], ["H", 0.6667, 0.6667, 0.3349], ["H", 0.8333, 0.0, 0.3349], ["H", 0.6667, 0.1667, 0.3349], ["H", 0.8333, 0.5, 0.3349], ["H", 0.0, 0.8333, 0.3349], ["H", 0.0, 0.3333, 0.3349], ["Si", 0.0034, 0.5064, 0.0002], ["Si", 0.1708, 0.8378, 0.0007], ["Si", 0.0012, 0.003, 0.0003], ["Si", 0.1696, 0.3296, 0.9994], ["Si", 0.3296, 0.6623, 0.0001], ["Si", 0.3384, 0.1686, 0.0], ["Si", 0.5011, 0.5055, 0.0], ["Si", 0.6718, 0.8372, 0.0009], ["Si", 0.5072, 0.9993, 0.9981], ["Si", 0.6688, 0.336, 0.9997], ["Si", 0.8399, 0.6703, 0.0016], ["Si", 0.8368, 0.1745, 0.9997], ["C", 0.1681, 0.6694, 0.0138], ["C", 0.3403, 0.002, 0.0126], ["C", 0.1699, 0.1657, 0.014], ["C", 0.3339, 0.4985, 0.0136], ["C", 0.501, 0.8308, 0.0128], ["C", 0.5034, 0.339, 0.0127], ["C", 0.6713, 0.6695, 0.0133], ["C", 0.8347, 0.0052, 0.0134], ["C", 0.6676, 0.1686, 0.0133], ["C", 0.8361, 0.5026, 0.014], ["C", 0.0027, 0.8368, 0.014], ["C", 0.0055, 0.3392, 0.0128], ["Si", 0.1667, 0.6668, 0.0541], ["Si", 0.335, 0.0004, 0.0535], ["Si", 0.1673, 0.1665, 0.054], ["Si", 0.3332, 0.4992, 0.0539], ["Si", 0.5001, 0.8332, 0.0536], ["Si", 0.5004, 0.3344, 0.0536], ["Si", 0.6673, 0.667, 0.0542], ["Si", 0.8334, 0.0013, 0.0539], ["Si", 0.6664, 0.1666, 0.0536], ["Si", 0.8339, 0.5002, 0.0542], ["Si", 0.0006, 0.8341, 0.0542], ["Si", 0.0011, 0.3346, 0.0536], ["C", 0.1667, 0.5, 0.0673], ["C", 0.3333, 0.8333, 0.0673], ["C", 0.1667, 1.0, 0.0673], ["C", 0.3333, 0.3333, 0.0673], ["C", 0.5, 0.6667, 0.0673], ["C", 0.5, 0.1667, 0.0673], ["C", 0.6667, 0.5, 0.0673], ["C", 0.8333, 0.8333, 0.0673], ["C", 0.6667, 1.0, 0.0673], ["C", 0.8333, 0.3333, 0.0673], ["C", 0.0, 0.6667, 0.0673], ["C", 0.0, 0.1667, 0.0673], ["Si", 0.1667, 0.5, 0.1079], ["Si", 0.3333, 0.8333, 0.1079], ["Si", 0.1667, 1.0, 0.1079], ["Si", 0.3333, 0.3333, 0.1079], ["Si", 0.5, 0.6667, 0.1079], ["Si", 0.5, 0.1667, 0.1079], ["Si", 0.6667, 0.5, 0.1079], ["Si", 0.8333, 0.8333, 0.1079], ["Si", 0.6667, 1.0, 0.1079], ["Si", 0.8333, 0.3333, 0.1079], ["Si", 0.0, 0.6667, 0.1079], ["Si", 0.0, 0.1667, 0.1079], ["C", 0.1667, 0.6667, 0.1214], ["C", 0.3333, 0.0, 0.1214], ["C", 0.1667, 0.1667, 0.1214], ["C", 0.3333, 0.5, 0.1214], ["C", 0.5, 0.8333, 0.1214], ["C", 0.5, 0.3333, 0.1214], ["C", 0.6667, 0.6667, 0.1214], ["C", 0.8333, 0.0, 0.1214], ["C", 0.6667, 0.1667, 0.1214], ["C", 0.8333, 0.5, 0.1214], ["C", 0.0, 0.8333, 0.1214], ["C", 0.0, 0.3333, 0.1214], ["Si", 0.1667, 0.6667, 0.1619], ["Si", 0.3333, 0.0, 0.1619], ["Si", 0.1667, 0.1667, 0.1619], ["Si", 0.3333, 0.5, 0.1619], ["Si", 0.5, 0.8333, 0.1619], ["Si", 0.5, 0.3333, 0.1619], ["Si", 0.6667, 0.6667, 0.1619], ["Si", 0.8333, 0.0, 0.1619], ["Si", 0.6667, 0.1667, 0.1619], ["Si", 0.8333, 0.5, 0.1619], ["Si", 0.0, 0.8333, 0.1619], ["Si", 0.0, 0.3333, 0.1619], ["C", 1.0, 0.5, 0.1752], ["C", 0.1667, 0.8333, 0.1752], ["C", 0.0, 0.0, 0.1752], ["C", 0.1667, 0.3333, 0.1752], ["C", 0.3333, 0.6667, 0.1752], ["C", 0.3333, 0.1667, 0.1752], ["C", 0.5, 0.5, 0.1752], ["C", 0.6667, 0.8333, 0.1752], ["C", 0.5, 1.0, 0.1752], ["C", 0.6667, 0.3333, 0.1752], ["C", 0.8333, 0.6667, 0.1752], ["C", 0.8333, 0.1667, 0.1752], ["Si", 1.0, 0.5, 0.2158], ["Si", 0.1667, 0.8333, 0.2158], ["Si", 0.0, 0.0, 0.2158], ["Si", 0.1667, 0.3333, 0.2158], ["Si", 0.3333, 0.6667, 0.2158], ["Si", 0.3333, 0.1667, 0.2158], ["Si", 0.5, 0.5, 0.2158], ["Si", 0.6667, 0.8333, 0.2158], ["Si", 0.5, 1.0, 0.2158], ["Si", 0.6667, 0.3333, 0.2158], ["Si", 0.8333, 0.6667, 0.2158], ["Si", 0.8333, 0.1667, 0.2158], ["C", 0.1667, 0.6667, 0.2293], ["C", 0.3333, 0.0, 0.2293], ["C", 0.1667, 0.1667, 0.2293], ["C", 0.3333, 0.5, 0.2293], ["C", 0.5, 0.8333, 0.2293], ["C", 0.5, 0.3333, 0.2293], ["C", 0.6667, 0.6667, 0.2293], ["C", 0.8333, 0.0, 0.2293], ["C", 0.6667, 0.1667, 0.2293], ["C", 0.8333, 0.5, 0.2293], ["C", 0.0, 0.8333, 0.2293], ["C", 0.0, 0.3333, 0.2293], ["H", 0.1667, 0.6667, 0.2522], ["H", 0.3333, 0.0, 0.2522], ["H", 0.1667, 0.1667, 0.2522], ["H", 0.3333, 0.5, 0.2522], ["H", 0.5, 0.8333, 0.2522], ["H", 0.5, 0.3333, 0.2522], ["H", 0.6667, 0.6667, 0.2522], ["H", 0.8333, 0.0, 0.2522], ["H", 0.6667, 0.1667, 0.2522], ["H", 0.8333, 0.5, 0.2522], ["H", 0.0, 0.8333, 0.2522], ["H", 0.0, 0.3333, 0.2522], ["O", 0.3643, 0.0221, 0.9039], ["Al", 0.8331, 0.3432, 0.9489], ["Al", 0.2663, 0.1558, 0.7476], ["Sr", 0.6507, 0.8336, 0.8763], ["Al", 0.1635, 0.9222, 0.8996], ["O", 0.6854, 0.7114, 0.6813], ["O", 0.2113, 0.1837, 0.7139], ["O", 0.3341, 0.9559, 0.7037], ["O", 0.5561, 0.7985, 0.7848], ["O", 0.5847, 0.2433, 0.672], ["O", 0.9978, 0.3894, 0.764], ["O", 0.4907, 0.4746, 0.8666], ["O", 0.4429, 0.3259, 0.7426], ["Al", 0.1704, 0.3329, 0.8914], ["Al", 0.9185, 0.1945, 0.8313], ["O", 0.7522, 0.416, 0.7649], ["Al", 0.3363, 0.3637, 0.6379], ["O", 0.8451, 0.3452, 0.9124], ["Al", 0.5212, 0.1702, 0.8867], ["Al", 0.0348, 0.0822, 0.6917], ["O", 0.4931, 0.7474, 0.9217], ["Al", 0.3867, 0.5826, 0.9403], ["O", 0.4984, 0.5003, 0.6228], ["O", 0.3076, 0.6367, 0.966], ["O", 0.9432, 0.1299, 0.727], ["O", 0.0698, 0.2432, 0.6719], ["O", 0.5202, 0.2364, 0.8514], ["Al", 0.6036, 0.9135, 0.9401], ["O", 0.2766, 0.1572, 0.8204], ["O", 0.6837, 0.3451, 0.62], ["Al", 0.1832, 0.4223, 0.6814], ["Al", 0.1809, 0.2568, 0.8066], ["Al", 0.1346, 0.651, 0.6395], ["O", 0.8447, 0.676, 0.9645], ["O", 0.6668, 0.839, 0.6253], ["Sr", 0.0063, 0.5139, 0.8612], ["O", 0.5243, 0.0453, 0.624], ["O", 0.7508, 0.1101, 0.7723], ["O", 0.3791, 0.8143, 0.7387], ["Al", 0.6027, 0.4671, 0.7605], ["Al", 0.3666, 0.5303, 0.8533], ["O", 0.9918, 0.0061, 0.966], ["Al", 0.636, 0.1586, 0.8373], ["O", 0.1572, 0.8275, 0.9662], ["O", 0.5149, 0.0312, 0.8118], ["O", 0.6854, 0.3453, 0.9651], ["Al", 0.8429, 0.1893, 0.8987], ["Al", 0.0212, 0.5952, 0.6928], ["Al", 0.0811, 0.1513, 0.9428], ["O", 0.0225, 0.1035, 0.8261], ["O", 0.8212, 0.1654, 0.6204], ["O", 0.7349, 0.0141, 0.9144], ["O", 0.1716, 0.3101, 0.965], ["Sr", 0.2568, 0.9048, 0.8095], ["O", 0.3379, 0.4345, 0.9161], ["O", 0.5273, 0.988, 0.9635], ["O", 0.1551, 0.8304, 0.6237], ["Al", 0.9086, 0.1593, 0.652], ["Al", 0.4872, 0.9346, 0.7075], ["O", 0.537, 0.8764, 0.6783], ["O", 0.5772, 0.5452, 0.7897], ["Al", 0.0164, 0.6913, 0.9472], ["O", 0.8531, 0.7011, 0.6224], ["O", 0.8008, 0.2922, 0.8186], ["O", 0.3526, 0.174, 0.9657], ["O", 0.3152, 0.5766, 0.7785], ["Al", 0.1352, 0.5104, 0.7922], ["O", 0.0546, 0.6842, 0.7282], ["Al", 0.6344, 0.9733, 0.7992], ["Al", 0.3555, 0.3935, 0.7156], ["Al", 0.8169, 0.3019, 0.7804], ["Al", 0.1393, 0.0802, 0.8486], ["O", 0.998, 0.5057, 0.6211], ["O", 0.0756, 0.3472, 0.8125], ["O", 0.7418, 0.0316, 0.8306], ["O", 0.1463, 0.5614, 0.6751], ["O", 0.6602, 0.8557, 0.7332], ["O", 0.6566, 0.1349, 0.8751], ["Al", 0.6757, 0.2019, 0.6398], ["Al", 0.4728, 0.6173, 0.8025], ["O", 0.9502, 0.2554, 0.8667], ["Al", 0.6722, 0.8518, 0.6627], ["O", 0.6622, 0.622, 0.914], ["O", 0.238, 0.2378, 0.8697], ["O", 0.1805, 0.3519, 0.6227], ["O", 0.0561, 0.7434, 0.9118], ["Al", 0.7596, 0.0444, 0.7367], ["O", 0.3435, 0.418, 0.8222], ["O", 0.6807, 0.8295, 0.9647], ["O", 0.4763, 0.5836, 0.7294], ["O", 0.2176, 0.4972, 0.8731], ["O", 0.0037, 0.9944, 0.6227], ["O", 0.1692, 0.0713, 0.9209], ["O", 0.4771, 0.6937, 0.8372], ["O", 0.3005, 0.6776, 0.6241], ["Al", 0.8656, 0.5491, 0.7383], ["O", 0.8154, 0.242, 0.6673], ["O", 0.9848, 0.5174, 0.9636], ["O", 0.3363, 0.2074, 0.6238], ["O", 0.5023, 0.2913, 0.911], ["O", 0.196, 0.4178, 0.7199], ["O", 0.7364, 0.6076, 0.7357], ["O", 0.075, 0.9591, 0.6748], ["Al", 0.3546, 0.1446, 0.9303], ["O", 0.8441, 0.1989, 0.9652], ["Al", 0.4512, 0.7111, 0.7526], ["Al", 0.6575, 0.7031, 0.7173], ["Al", 0.0746, 0.2896, 0.7446], ["Sr", 0.3353, 0.0382, 0.6578], ["O", 0.1729, 0.2321, 0.7687], ["Al", 0.2326, 0.8565, 0.7328], ["Al", 0.0018, 0.8454, 0.6435], ["O", 0.8462, 0.0016, 0.6731], ["O", 0.3514, 0.4191, 0.6759], ["Sr", 0.6958, 0.5188, 0.6551], ["O", 0.1251, 0.9258, 0.8628], ["O", 0.6516, 0.1068, 0.7189], ["O", 0.2317, 0.9817, 0.7579], ["Al", 0.6889, 0.6749, 0.9492], ["Al", 0.511, 0.459, 0.9036], ["O", 0.0264, 0.2217, 0.9144], ["Al", 0.4042, 0.3087, 0.8442], ["Al", 0.7195, 0.2588, 0.6952], ["O", 0.8501, 0.4453, 0.707], ["O", 0.0051, 0.6868, 0.6645], ["O", 0.5128, 0.5409, 0.9642], ["O", 0.1133, 0.6359, 0.8113]]}, "structure_after_r2scan": {"lattice_angstrom": [[9.228, 5.328, 0.0], [-9.228, 5.328, 0.0], [0.0, 0.0, 46.672]], "sites_fractional": [["Si", 0.9952, 0.499, 0.586], ["Si", 0.1629, 0.8333, 0.5869], ["Si", 0.9963, 0.0017, 0.5878], ["Si", 0.1667, 0.3385, 0.5876], ["Si", 0.3262, 0.6698, 0.5893], ["Si", 0.332, 0.1726, 0.5877], ["Si", 0.5011, 0.5026, 0.5874], ["Si", 0.6629, 0.8331, 0.5897], ["Si", 0.5017, 0.0046, 0.5882], ["Si", 0.6686, 0.3345, 0.5851], ["Si", 0.8343, 0.6725, 0.5873], ["Si", 0.8314, 0.1648, 0.5841], ["C", 0.163, 0.6682, 0.5732], ["C", 0.332, 0.0028, 0.5756], ["C", 0.1642, 0.1691, 0.5744], ["C", 0.3339, 0.5053, 0.5747], ["C", 0.4972, 0.8347, 0.5757], ["C", 0.4998, 0.335, 0.5736], ["C", 0.6659, 0.6692, 0.5747], ["C", 0.8299, 0.9969, 0.5735], ["C", 0.6656, 0.1669, 0.5722], ["C", 0.8318, 0.5043, 0.5731], ["C", 0.0002, 0.8376, 0.5737], ["C", 0.9994, 0.3339, 0.5734], ["Si", 0.1662, 0.6671, 0.5332], ["Si", 0.3331, 0.0004, 0.5339], ["Si", 0.166, 0.1669, 0.5336], ["Si", 0.3336, 0.5014, 0.5338], ["Si", 0.4995, 0.8333, 0.5343], ["Si", 0.4997, 0.3335, 0.5332], ["Si", 0.6663, 0.6671, 0.5338], ["Si", 0.8324, 0.9984, 0.5333], ["Si", 0.666, 0.166, 0.5326], ["Si", 0.8331, 0.5013, 0.533], ["Si", 0.0, 0.8341, 0.5333], ["Si", 0.0006, 0.3335, 0.533], ["C", 0.1667, 0.5, 0.5198], ["C", 0.3333, 0.8333, 0.5198], ["C", 0.1667, 1.0, 0.5198], ["C", 0.3333, 0.3333, 0.5198], ["C", 0.5, 0.6667, 0.5198], ["C", 0.5, 0.1667, 0.5198], ["C", 0.6667, 0.5, 0.5198], ["C", 0.8333, 0.8333, 0.5198], ["C", 0.6667, 1.0, 0.5198], ["C", 0.8333, 0.3333, 0.5198], ["C", 0.0, 0.6667, 0.5198], ["C", 0.0, 0.1667, 0.5198], ["Si", 0.1667, 0.5, 0.4793], ["Si", 0.3333, 0.8333, 0.4793], ["Si", 0.1667, 1.0, 0.4793], ["Si", 0.3333, 0.3333, 0.4793], ["Si", 0.5, 0.6667, 0.4793], ["Si", 0.5, 0.1667, 0.4793], ["Si", 0.6667, 0.5, 0.4793], ["Si", 0.8333, 0.8333, 0.4793], ["Si", 0.6667, 1.0, 0.4793], ["Si", 0.8333, 0.3333, 0.4793], ["Si", 0.0, 0.6667, 0.4793], ["Si", 0.0, 0.1667, 0.4793], ["C", 0.1667, 0.6667, 0.4658], ["C", 0.3333, 0.0, 0.4658], ["C", 0.1667, 0.1667, 0.4658], ["C", 0.3333, 0.5, 0.4658], ["C", 0.5, 0.8333, 0.4658], ["C", 0.5, 0.3333, 0.4658], ["C", 0.6667, 0.6667, 0.4658], ["C", 0.8333, 0.0, 0.4658], ["C", 0.6667, 0.1667, 0.4658], ["C", 0.8333, 0.5, 0.4658], ["C", 0.0, 0.8333, 0.4658], ["C", 0.0, 0.3333, 0.4658], ["Si", 0.1667, 0.6667, 0.4253], ["Si", 0.3333, 0.0, 0.4253], ["Si", 0.1667, 0.1667, 0.4253], ["Si", 0.3333, 0.5, 0.4253], ["Si", 0.5, 0.8333, 0.4253], ["Si", 0.5, 0.3333, 0.4253], ["Si", 0.6667, 0.6667, 0.4253], ["Si", 0.8333, 0.0, 0.4253], ["Si", 0.6667, 0.1667, 0.4253], ["Si", 0.8333, 0.5, 0.4253], ["Si", 0.0, 0.8333, 0.4253], ["Si", 0.0, 0.3333, 0.4253], ["C", 1.0, 0.5, 0.412], ["C", 0.1667, 0.8333, 0.412], ["C", 0.0, 0.0, 0.412], ["C", 0.1667, 0.3333, 0.412], ["C", 0.3333, 0.6667, 0.412], ["C", 0.3333, 0.1667, 0.412], ["C", 0.5, 0.5, 0.412], ["C", 0.6667, 0.8333, 0.412], ["C", 0.5, 1.0, 0.412], ["C", 0.6667, 0.3333, 0.412], ["C", 0.8333, 0.6667, 0.412], ["C", 0.8333, 0.1667, 0.412], ["Si", 1.0, 0.5, 0.3714], ["Si", 0.1667, 0.8333, 0.3714], ["Si", 0.0, 0.0, 0.3714], ["Si", 0.1667, 0.3333, 0.3714], ["Si", 0.3333, 0.6667, 0.3714], ["Si", 0.3333, 0.1667, 0.3714], ["Si", 0.5, 0.5, 0.3714], ["Si", 0.6667, 0.8333, 0.3714], ["Si", 0.5, 1.0, 0.3714], ["Si", 0.6667, 0.3333, 0.3714], ["Si", 0.8333, 0.6667, 0.3714], ["Si", 0.8333, 0.1667, 0.3714], ["C", 0.1667, 0.6667, 0.3579], ["C", 0.3333, 0.0, 0.3579], ["C", 0.1667, 0.1667, 0.3579], ["C", 0.3333, 0.5, 0.3579], ["C", 0.5, 0.8333, 0.3579], ["C", 0.5, 0.3333, 0.3579], ["C", 0.6667, 0.6667, 0.3579], ["C", 0.8333, 0.0, 0.3579], ["C", 0.6667, 0.1667, 0.3579], ["C", 0.8333, 0.5, 0.3579], ["C", 0.0, 0.8333, 0.3579], ["C", 0.0, 0.3333, 0.3579], ["H", 0.1667, 0.6667, 0.3349], ["H", 0.3333, 0.0, 0.3349], ["H", 0.1667, 0.1667, 0.3349], ["H", 0.3333, 0.5, 0.3349], ["H", 0.5, 0.8333, 0.3349], ["H", 0.5, 0.3333, 0.3349], ["H", 0.6667, 0.6667, 0.3349], ["H", 0.8333, 0.0, 0.3349], ["H", 0.6667, 0.1667, 0.3349], ["H", 0.8333, 0.5, 0.3349], ["H", 0.0, 0.8333, 0.3349], ["H", 0.0, 0.3333, 0.3349], ["Si", 0.0008, 0.5008, 0.0002], ["Si", 0.1684, 0.8329, 0.0003], ["Si", 0.9994, 0.9981, 0.0007], ["Si", 0.1688, 0.3264, 0.9994], ["Si", 0.3278, 0.6572, 0.9997], ["Si", 0.3361, 0.1639, 0.9998], ["Si", 0.4996, 0.5005, 0.0007], ["Si", 0.6702, 0.8316, 0.0008], ["Si", 0.505, 0.9937, 0.9976], ["Si", 0.667, 0.3311, 0.9993], ["Si", 0.8374, 0.6661, 0.0018], ["Si", 0.8353, 0.1693, 0.9994], ["C", 0.1666, 0.6652, 0.0135], ["C", 0.3384, 0.9978, 0.0122], ["C", 0.1685, 0.1623, 0.0139], ["C", 0.3326, 0.4949, 0.0137], ["C", 0.4994, 0.8264, 0.0125], ["C", 0.5015, 0.3338, 0.0125], ["C", 0.6695, 0.6652, 0.0136], ["C", 0.833, 0.0007, 0.0133], ["C", 0.6659, 0.1639, 0.0129], ["C", 0.8339, 0.4982, 0.0138], ["C", 0.0013, 0.8328, 0.0141], ["C", 0.004, 0.3347, 0.0126], ["Si", 0.1664, 0.666, 0.0539], ["Si", 0.3346, 0.9995, 0.0533], ["Si", 0.1671, 0.1659, 0.054], ["Si", 0.3328, 0.4986, 0.054], ["Si", 0.4997, 0.8323, 0.0535], ["Si", 0.5002, 0.3334, 0.0536], ["Si", 0.6671, 0.6664, 0.0543], ["Si", 0.8329, 0.0005, 0.0539], ["Si", 0.666, 0.1657, 0.0534], ["Si", 0.8334, 0.4995, 0.0542], ["Si", 0.0004, 0.8334, 0.0543], ["Si", 0.0009, 0.3339, 0.0535], ["C", 0.1667, 0.5, 0.0673], ["C", 0.3333, 0.8333, 0.0673], ["C", 0.1667, 1.0, 0.0673], ["C", 0.3333, 0.3333, 0.0673], ["C", 0.5, 0.6667, 0.0673], ["C", 0.5, 0.1667, 0.0673], ["C", 0.6667, 0.5, 0.0673], ["C", 0.8333, 0.8333, 0.0673], ["C", 0.6667, 1.0, 0.0673], ["C", 0.8333, 0.3333, 0.0673], ["C", 0.0, 0.6667, 0.0673], ["C", 0.0, 0.1667, 0.0673], ["Si", 0.1667, 0.5, 0.1079], ["Si", 0.3333, 0.8333, 0.1079], ["Si", 0.1667, 1.0, 0.1079], ["Si", 0.3333, 0.3333, 0.1079], ["Si", 0.5, 0.6667, 0.1079], ["Si", 0.5, 0.1667, 0.1079], ["Si", 0.6667, 0.5, 0.1079], ["Si", 0.8333, 0.8333, 0.1079], ["Si", 0.6667, 1.0, 0.1079], ["Si", 0.8333, 0.3333, 0.1079], ["Si", 0.0, 0.6667, 0.1079], ["Si", 0.0, 0.1667, 0.1079], ["C", 0.1667, 0.6667, 0.1214], ["C", 0.3333, 0.0, 0.1214], ["C", 0.1667, 0.1667, 0.1214], ["C", 0.3333, 0.5, 0.1214], ["C", 0.5, 0.8333, 0.1214], ["C", 0.5, 0.3333, 0.1214], ["C", 0.6667, 0.6667, 0.1214], ["C", 0.8333, 0.0, 0.1214], ["C", 0.6667, 0.1667, 0.1214], ["C", 0.8333, 0.5, 0.1214], ["C", 0.0, 0.8333, 0.1214], ["C", 0.0, 0.3333, 0.1214], ["Si", 0.1667, 0.6667, 0.1619], ["Si", 0.3333, 0.0, 0.1619], ["Si", 0.1667, 0.1667, 0.1619], ["Si", 0.3333, 0.5, 0.1619], ["Si", 0.5, 0.8333, 0.1619], ["Si", 0.5, 0.3333, 0.1619], ["Si", 0.6667, 0.6667, 0.1619], ["Si", 0.8333, 0.0, 0.1619], ["Si", 0.6667, 0.1667, 0.1619], ["Si", 0.8333, 0.5, 0.1619], ["Si", 0.0, 0.8333, 0.1619], ["Si", 0.0, 0.3333, 0.1619], ["C", 1.0, 0.5, 0.1752], ["C", 0.1667, 0.8333, 0.1752], ["C", 0.0, 0.0, 0.1752], ["C", 0.1667, 0.3333, 0.1752], ["C", 0.3333, 0.6667, 0.1752], ["C", 0.3333, 0.1667, 0.1752], ["C", 0.5, 0.5, 0.1752], ["C", 0.6667, 0.8333, 0.1752], ["C", 0.5, 1.0, 0.1752], ["C", 0.6667, 0.3333, 0.1752], ["C", 0.8333, 0.6667, 0.1752], ["C", 0.8333, 0.1667, 0.1752], ["Si", 1.0, 0.5, 0.2158], ["Si", 0.1667, 0.8333, 0.2158], ["Si", 0.0, 0.0, 0.2158], ["Si", 0.1667, 0.3333, 0.2158], ["Si", 0.3333, 0.6667, 0.2158], ["Si", 0.3333, 0.1667, 0.2158], ["Si", 0.5, 0.5, 0.2158], ["Si", 0.6667, 0.8333, 0.2158], ["Si", 0.5, 1.0, 0.2158], ["Si", 0.6667, 0.3333, 0.2158], ["Si", 0.8333, 0.6667, 0.2158], ["Si", 0.8333, 0.1667, 0.2158], ["C", 0.1667, 0.6667, 0.2293], ["C", 0.3333, 0.0, 0.2293], ["C", 0.1667, 0.1667, 0.2293], ["C", 0.3333, 0.5, 0.2293], ["C", 0.5, 0.8333, 0.2293], ["C", 0.5, 0.3333, 0.2293], ["C", 0.6667, 0.6667, 0.2293], ["C", 0.8333, 0.0, 0.2293], ["C", 0.6667, 0.1667, 0.2293], ["C", 0.8333, 0.5, 0.2293], ["C", 0.0, 0.8333, 0.2293], ["C", 0.0, 0.3333, 0.2293], ["H", 0.1667, 0.6667, 0.2522], ["H", 0.3333, 0.0, 0.2522], ["H", 0.1667, 0.1667, 0.2522], ["H", 0.3333, 0.5, 0.2522], ["H", 0.5, 0.8333, 0.2522], ["H", 0.5, 0.3333, 0.2522], ["H", 0.6667, 0.6667, 0.2522], ["H", 0.8333, 0.0, 0.2522], ["H", 0.6667, 0.1667, 0.2522], ["H", 0.8333, 0.5, 0.2522], ["H", 0.0, 0.8333, 0.2522], ["H", 0.0, 0.3333, 0.2522], ["O", 0.3506, 0.985, 0.9055], ["Al", 0.8283, 0.334, 0.9486], ["Al", 0.2447, 0.1154, 0.7476], ["Sr", 0.6198, 0.8395, 0.8725], ["Al", 0.1539, 0.8963, 0.9005], ["O", 0.6565, 0.6654, 0.6799], ["O", 0.1898, 0.1452, 0.714], ["O", 0.3095, 0.9097, 0.7018], ["O", 0.5292, 0.7487, 0.7824], ["O", 0.5794, 0.2226, 0.671], ["O", 0.9737, 0.3425, 0.7632], ["O", 0.4781, 0.4427, 0.8661], ["O", 0.4203, 0.2834, 0.7419], ["Al", 0.1888, 0.3097, 0.8936], ["Al", 0.889, 0.1431, 0.831], ["O", 0.7296, 0.37, 0.7626], ["Al", 0.3356, 0.3508, 0.6374], ["O", 0.8439, 0.3225, 0.912], ["Al", 0.493, 0.1235, 0.8842], ["Al", 0.0131, 0.0469, 0.6918], ["O", 0.4928, 0.725, 0.9221], ["Al", 0.383, 0.5612, 0.9414], ["O", 0.4978, 0.4896, 0.6229], ["O", 0.3057, 0.6267, 0.9655], ["O", 0.9224, 0.0882, 0.7257], ["O", 0.0476, 0.2008, 0.6701], ["O", 0.5044, 0.2069, 0.8493], ["Al", 0.5947, 0.8949, 0.9404], ["O", 0.2602, 0.1239, 0.8195], ["O", 0.6823, 0.3273, 0.6197], ["Al", 0.1602, 0.3801, 0.6792], ["Al", 0.1572, 0.2161, 0.8068], ["Al", 0.1298, 0.6347, 0.6398], ["O", 0.8404, 0.6695, 0.9649], ["O", 0.6615, 0.8305, 0.6246], ["Sr", 0.9831, 0.4616, 0.8608], ["O", 0.5167, 0.0299, 0.6232], ["O", 0.7245, 0.0638, 0.7694], ["O", 0.3535, 0.7689, 0.7373], ["Al", 0.5811, 0.4223, 0.7595], ["Al", 0.355, 0.5, 0.8531], ["O", 0.9917, 0.9993, 0.9662], ["Al", 0.5979, 0.1144, 0.8336], ["O", 0.1529, 0.8199, 0.9658], ["O", 0.488, 0.9837, 0.8079], ["O", 0.681, 0.3368, 0.9646], ["Al", 0.8588, 0.1699, 0.903], ["Al", 0.0088, 0.56, 0.6918], ["Al", 0.0962, 0.1423, 0.9443], ["O", 0.0062, 0.0649, 0.8278], ["O", 0.8188, 0.153, 0.619], ["O", 0.7247, 0.9996, 0.9147], ["O", 0.1749, 0.3082, 0.9647], ["Sr", 0.2274, 0.8566, 0.8086], ["O", 0.3445, 0.4134, 0.9168], ["O", 0.5206, 0.9776, 0.9627], ["O", 0.1468, 0.8225, 0.6235], ["Al", 0.8914, 0.1009, 0.6482], ["Al", 0.4617, 0.8881, 0.7061], ["O", 0.5104, 0.827, 0.6774], ["O", 0.552, 0.4976, 0.7888], ["Al", 0.0076, 0.6805, 0.9482], ["O", 0.8465, 0.6913, 0.6224], ["O", 0.7677, 0.2407, 0.8164], ["O", 0.3435, 0.1658, 0.9651], ["O", 0.2866, 0.5277, 0.7775], ["Al", 0.1075, 0.4624, 0.7916], ["O", 0.0323, 0.6437, 0.7276], ["Al", 0.6094, 0.925, 0.7961], ["Al", 0.3307, 0.3513, 0.7149], ["Al", 0.7905, 0.253, 0.7785], ["Al", 0.1294, 0.047, 0.8489], ["O", 0.9931, 0.4967, 0.6205], ["O", 0.0465, 0.3007, 0.8126], ["O", 0.723, 0.9772, 0.826], ["O", 0.1324, 0.5262, 0.6738], ["O", 0.642, 0.8127, 0.7316], ["O", 0.587, 0.0482, 0.8688], ["Al", 0.6725, 0.1798, 0.6387], ["Al", 0.4485, 0.5723, 0.8013], ["O", 0.9008, 0.1997, 0.8663], ["Al", 0.6498, 0.8109, 0.662], ["O", 0.6626, 0.5891, 0.9148], ["O", 0.232, 0.2054, 0.8695], ["O", 0.1823, 0.3467, 0.6229], ["O", 0.0389, 0.7217, 0.9125], ["Al", 0.737, 0.9997, 0.7341], ["O", 0.3209, 0.3826, 0.8221], ["O", 0.6782, 0.8191, 0.9646], ["O", 0.4507, 0.5398, 0.7285], ["O", 0.2029, 0.4552, 0.8732], ["O", 0.9839, 0.992, 0.6234], ["O", 0.1693, 0.0532, 0.921], ["O", 0.4561, 0.6587, 0.8353], ["O", 0.2962, 0.6718, 0.6236], ["Al", 0.8428, 0.5053, 0.7364], ["O", 0.7927, 0.1841, 0.6668], ["O", 0.9796, 0.5079, 0.9634], ["O", 0.3318, 0.1942, 0.6232], ["O", 0.494, 0.2558, 0.9087], ["O", 0.1704, 0.3747, 0.7184], ["O", 0.7107, 0.5603, 0.7339], ["O", 0.0648, 0.9345, 0.6742], ["Al", 0.3534, 0.1158, 0.9311], ["O", 0.8427, 0.1924, 0.9648], ["Al", 0.4192, 0.6605, 0.7513], ["Al", 0.6316, 0.6582, 0.716], ["Al", 0.0532, 0.247, 0.7437], ["Sr", 0.3291, 0.0257, 0.6579], ["O", 0.1484, 0.1898, 0.7687], ["Al", 0.2106, 0.8158, 0.7316], ["Al", 0.9944, 0.8305, 0.6429], ["O", 0.8257, 0.954, 0.6731], ["O", 0.3324, 0.3807, 0.6756], ["Sr", 0.6999, 0.4957, 0.6547], ["O", 0.125, 0.8979, 0.8632], ["O", 0.6265, 0.0611, 0.7169], ["O", 0.2098, 0.9401, 0.7569], ["Al", 0.6829, 0.6615, 0.9485], ["Al", 0.514, 0.432, 0.903], ["O", 0.0356, 0.2037, 0.9145], ["Al", 0.389, 0.2786, 0.843], ["Al", 0.7042, 0.2167, 0.6938], ["O", 0.8376, 0.4062, 0.7051], ["O", 0.0003, 0.6628, 0.6644], ["O", 0.5102, 0.5309, 0.9648], ["O", 0.0865, 0.5888, 0.8106]]}, "definitions": "The barrier for holes is the channel's valence edge less the insulator's, and that for electrons is the insulator's conduction edge less the channel's. By our own rule, the glass's valence edge passes over one filled level for every 20 anions, which in oxides usually puts it 0.2 to 0.7 eV under the highest, and with nitrogen can put it further. Its conduction edge passes over up to as many empty levels that are spread over fewer than ten atoms.", "run_times": ["r²SCAN and HSE06 on the channel's crystal (8 atoms): 8 s on 16 vCPUs (Intel Xeon).", "melt, quench and vibrations of the glass with PET-MAD, 6 runs (120 atoms): 1,367 to 4,129 s each on 4 vCPUs (AMD EPYC, Intel Xeon).", "r²SCAN relaxation of the glass in the DFT code, 6 runs (120 atoms): 89 to 369 s each on 16 vCPUs (AMD EPYC, Intel Xeon).", "levels of the glass in the DFT code, once with HSE06 and twice with dielectric-dependent PBE0, 6 runs (120 atoms): 145 to 418 s each on 16 vCPUs (AMD EPYC, Intel Xeon).", "melt and quench of the insulator on the channel with PET-MAD, 10 runs (295 atoms): 762 to 1,930 s each on 16 vCPUs (AMD EPYC, Intel Xeon).", "r²SCAN relaxation of the stack in the DFT code, 10 runs (391 atoms): 172 to 510 s each on 16 vCPUs (AMD EPYC, Intel Xeon)."]}